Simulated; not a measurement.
{"formula": "Ba2Au3Ga4Bi", "space_group": "P-4m2", "property": "plasma frequency and Fermi velocity", "method": {"name": "r²SCAN", "program": "The DFT code and BoltzTraP2 26.3.1", "known_error": "In our tests on 28 metals, its plasma frequencies missed the measured ones by 13% in the median and were mostly too high, most of all in the magnets Fe and FeSn, at 1.7 and 2.6 times the measured."}, "notes": ["BoltzTraP2 interpolated the bands from 228 irreducible k-points. The sums over the Fermi surface are at 300 K, without spin–orbit coupling. The plasma frequency is Drude's, unscreened. All electrons are taken to have one mean free path λ, which isn't calculated. Correlations that make electrons heavier are left out."], "structure": {"cell": {"a": 4.689, "c": 10.988}, "sites": [["Ba", "2g", 0, 0.5, 0.2597], ["Au", "1a", 0, 0, 0], ["Au", "2g", 0, 0.5, 0.6147], ["Ga", "1c", 0.5, 0.5, 0.5], ["Ga", "1d", 0, 0, 0.5], ["Ga", "2g", 0, 0.5, 0.8508], ["Bi", "1b", 0.5, 0.5, 0]], "relaxed_in": "r²SCAN", "starting_structure": "a calculated one from the Alexandria database"}, "values": {"plasma_frequency_eV": 3.3, "rms_fermi_velocity_1e5_m_per_s": 5.49, "resistivity_times_mean_free_path_1e-16_ohm_m2": 26.0, "lowest_plasma_frequency_eV": 1.78, "highest_plasma_frequency_eV": 3.84, "resistivity_times_mean_free_path_along_best_axis_1e-16_ohm_m2": 19.6, "resistivity_times_mean_free_path_along_worst_axis_1e-16_ohm_m2": 76.1}, "ground_state": {"method": "r²SCAN", "program": "dft", "energy_above_hull_meV_per_atom": 51, "magnetic_order": "none"}, "notes_on_the_results": {"notes": ["The plasma frequency is 3.84 eV in the ab plane and 1.78 along c, with a root mean square of 3.30. On their own k-mesh, these sums have 0.34 states per eV and atom at the Fermi level.", "The resistivity times λ is 19.6 × 10⁻¹⁶ Ω m² in the ab plane and 76.1 along c, with a harmonic mean of 26.0."]}, "run_times": {"this_property": ["r²SCAN single point with band energies (10 atoms, 196 k-points, bands at 40 k-points): 29 s on 4 vCPUs (AMD EPYC).", "r²SCAN single point with band energies, 4 runs (10 atoms, 196 k-points): from 17 s (bands at 93 k-points) to 47 s (bands at 320 k-points) on 16 vCPUs, summing to 2.1 min.", "BoltzTraP2, band interpolation and Boltzmann transport, 3 runs (10 atoms, 5 bands): from 2 s (93 irreducible k-points) to 3 s (228 irreducible k-points) on 4 vCPUs (AMD EPYC), summing to 8 s.", "Together these used 36 vCPU-minutes."]}}